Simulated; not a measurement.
{"series": "MoCl3* → MoCl2* + Cl*, on the clean faces of conductors", "what_changes": "the face", "about": "These values are gathered from the members' own records, and the series may have further members that aren't given here. A pair of members is compared in the methods that have both. The methods disagree on it if two put it in opposite orders, each by more than any stated margin, and it's otherwise too close to tell if one is within that margin. Signs are counted likewise. A percentage is null where the mean size is within the margin. Agreement between methods doesn't show that they're right.", "quantities": [{"quantity": "the reaction's energy, in eV", "methods_and_checks": ["Plane-wave PAW DFT. rev-vdW-DF2 made the structures and vibrations, from starts that learned potentials proposed, and r²SCAN+rVV10, optB88-vdW and RPBE are single points on those structures. optB88-vdW is close kin to rev-vdW-DF2, so their agreement shows little, and RPBE has no dispersion, so it binds large fragments too weakly. A star marks what is adsorbed. Each fragment is alone in its cell on a clean face, where a film that grows is crowded and rough. Energies are electronic, with no zero-point energy unless they say so. Against 9 binding energies of H, O and small molecules on Ru, Rh and Ir, derived from measurements, the mean absolute error was 0.33 eV (29% of the mean size) in rev-vdW-DF2, 0.49 (43%) in r²SCAN+rVV10, 0.33 (29%) in optB88-vdW and 0.29 (25%) in RPBE. In rev-vdW-DF2, all of them were too strong. RPBE's error is mostly that of NH₃ and two alkanes, which it binds too weakly or not at all. In rev-vdW-DF2, 7 differences between them of over 0.2 eV (0.61 on average) were 25% off, and 100% had the right sign. So rev-vdW-DF2 missed our pass mark (0.2 eV and 25%, with differences under 50% off and 85% right in sign). Trends between faces are barely tested. No measured case had a halogen, a precursor or a large ligand, or was on Mo or a compound. In all 26 whole reactions that were checked against tabulated enthalpies (of metal halides, carbonyls and RuO₄), all four methods put the way from the gaseous precursor to the film too far uphill, by a mean 1.6 to 1.9 eV a molecule (47% to 57% of the mean size). Their spread doesn't show this error, and how it's shared among the steps is unknown."], "members": [{"member": "Mo(110)", "rev-vdW-DF2": -1.22, "r²SCAN+rVV10": -1.2, "optB88-vdW": -1.23, "RPBE": -1.19}, {"member": "Mo(111)", "rev-vdW-DF2": -0.18, "r²SCAN+rVV10": -0.24, "optB88-vdW": -0.18, "RPBE": -0.14}, {"member": "Mo₃Si(110)", "rev-vdW-DF2": 0.0, "r²SCAN+rVV10": -0.02, "optB88-vdW": 0.01, "RPBE": -0.05}, {"member": "Mo₅Si₃(110)", "rev-vdW-DF2": -0.23, "r²SCAN+rVV10": -0.28, "optB88-vdW": -0.21, "RPBE": -0.06}, {"member": "hexagonal MoSi₂(10-11)", "note": "MoCl3* moves an atom of the slab by 0.91 Å, so it doesn't simply lie on the face as that was cut. ", "rev-vdW-DF2": -0.58, "r²SCAN+rVV10": -0.9, "optB88-vdW": -0.54, "RPBE": -0.8}, {"member": "tetragonal MoSi₂(110)", "rev-vdW-DF2": -0.01, "r²SCAN+rVV10": 0.03, "optB88-vdW": -0.03, "RPBE": -0.09}, {"member": "tetragonal MoSi₂(112)", "rev-vdW-DF2": -0.45, "r²SCAN+rVV10": -0.57, "optB88-vdW": -0.45, "RPBE": -0.63}, {"member": "β-Mo₂N(001)", "rev-vdW-DF2": -0.37, "r²SCAN+rVV10": -0.35, "optB88-vdW": -0.36, "RPBE": -0.35}], "agreement": {"margin": 0.05, "all methods but RPBE": {"on_each_member's_sign": {"agree": 6, "disagree": 0, "too_close_to_tell": 2}, "on_each_pair's_order": {"agree": 26, "disagree": 0, "too_close_to_tell": 2}}, "all methods": {"on_each_member's_sign": {"agree": 6, "disagree": 0, "too_close_to_tell": 2}, "on_each_pair's_order": {"agree": 23, "disagree": 0, "too_close_to_tell": 5}}, "r²SCAN+rVV10 against rev-vdW-DF2": {"on_each_member's_sign": {"agree": 6, "disagree": 0, "too_close_to_tell": 2}, "on_each_pair's_order": {"agree": 26, "disagree": 0, "too_close_to_tell": 2}, "mean_difference": -0.0612, "mean_absolute_difference_as_percent_of_the_mean_size": 21.4, "mean_absolute_difference_in_changes_between_members_as_percent_of_their_mean_size": 28.3}, "optB88-vdW against rev-vdW-DF2": {"on_each_member's_sign": {"agree": 6, "disagree": 0, "too_close_to_tell": 2}, "on_each_pair's_order": {"agree": 26, "disagree": 0, "too_close_to_tell": 2}, "mean_difference": 0.00625, "mean_absolute_difference_as_percent_of_the_mean_size": 3.6, "mean_absolute_difference_in_changes_between_members_as_percent_of_their_mean_size": 4.9}, "RPBE against rev-vdW-DF2": {"on_each_member's_sign": {"agree": 6, "disagree": 0, "too_close_to_tell": 2}, "on_each_pair's_order": {"agree": 23, "disagree": 0, "too_close_to_tell": 5}, "mean_difference": -0.0338, "mean_absolute_difference_as_percent_of_the_mean_size": 26.0, "mean_absolute_difference_in_changes_between_members_as_percent_of_their_mean_size": 34.3}}}, {"quantity": "the barrier, as the rise from the reactants to the highest of them, the top and the products, in eV", "methods_and_checks": ["Plane-wave PAW DFT. rev-vdW-DF2 made the structures and vibrations, from starts that learned potentials proposed, and r²SCAN+rVV10, optB88-vdW and RPBE are single points on those structures. optB88-vdW is close kin to rev-vdW-DF2, so their agreement shows little, and RPBE has no dispersion, so it binds large fragments too weakly. A star marks what is adsorbed. Each fragment is alone in its cell on a clean face, where a film that grows is crowded and rough. Energies are electronic, with no zero-point energy unless they say so. Against 15 barriers of small molecules on Ru, Rh, Ir and NiAl, derived from measurements (three are those of functionals that match molecular beams, one of them RPBE), the mean absolute error was 0.41 eV (46% of the mean size) in rev-vdW-DF2, 0.50 (55%) in r²SCAN+rVV10, 0.35 (39%) in optB88-vdW and 0.16 (18%) in RPBE. On average rev-vdW-DF2 put the 7 from the gas 0.56 eV (77%) too low, the 5 splittings on the surface 0.29 eV (31%) too low and the 3 recombinations 0.28 eV (22%) too high. In rev-vdW-DF2, 29 differences between them of over 0.2 eV (0.87 on average) were 58% off, and 86% had the right sign. So rev-vdW-DF2 missed our pass mark (0.2 eV and 25%, with differences under 50% off and 85% right in sign). RPBE met it. Trends between faces are barely tested. No measured case had a halogen, a precursor or a large ligand, or was on Mo or a silicide. In all 26 whole reactions that were checked against tabulated enthalpies (of metal halides, carbonyls and RuO₄), all four methods put the way from the gaseous precursor to the film too far uphill, by a mean 1.6 to 1.9 eV a molecule (47% to 57% of the mean size). Their spread doesn't show this error, and how it's shared among the steps is unknown."]}]}